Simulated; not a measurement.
{"title": "Addition across a double bond, on α-cristobalite SiO₂(101) with 4.9 single silanols per nm²: VO(OiPr)₃ binds at O–H, whose hydrogen goes to the ligand O", "sort": "addition across a double bond", "process": "Steps of this sort occur in a precursor's half-cycle of atomic layer deposition. These molecules and this surface are one of many combinations that were calculated for comparison, and need not be a working process.", "equation": "O–H* + VO(OiPr)₃ → O–V(OH)(OiPr)₃*", "notation": "A star marks what is bound to the surface. OiPr is isopropoxo.", "surface": "α-cristobalite SiO₂(101) with 4.9 single silanols per nm²", "molecules": ["VO(OiPr)₃, triisopropoxooxovanadium"], "series": [{"series": "on α-cristobalite SiO₂(101) with 4.9 single silanols per nm²: a precursor of V binds at O–H, whose hydrogen goes to the ligand O", "what_changes": "the rest of the precursor", "here": "VO(OiPr)₃"}], "method": {"slab": "The slab was cut from the bulk crystal, with two sheets of tetrahedra. Its lowest layers are held at the bulk's places, and their cut bonds are capped with H. Its top was annealed with the learned potential PET-MAD-S 1.6, and r²SCAN+rVV10 then chose among several forms. The cell has r²SCAN+rVV10's own lattice constants. For this record DFT relaxed all but the 40 held atoms of the slab's 112 (Si₃₂H₁₆O₆₄), in a periodic cell of 12.86 by 12.86 Å at 99° (1.63 nm²) that is 27.5 Å high.", "dft": "Plane-wave PAW DFT in our DFT code, with a cutoff of 540 eV (around which the plane waves fade out), the Γ point alone, Gaussian smearing of 0.01 eV and a dipole correction. Each gas is one molecule in a box, at the same cutoff. Structures were converged on r²SCAN+rVV10's own forces, to 0.03 eV/Å unless a doubt says otherwise, by our optimiser, in which a learned potential only chooses the next point. Each energy is then a single point with a search for lower electronic states, magnetic ones included. The values in HSE06-D3(BJ), rev-vdW-DF2, RPBE and ωB97M-V are such single points on r²SCAN+rVV10's structures, and not those methods' own minima or saddles. RPBE has no dispersion term, so can put a state that dispersion binds, as it does a large adsorbed molecule, far too high.", "search": "Paths were searched with the potential PET-MAD (PET-MAD-S 1.6, learned from r²SCAN without spin), with D3(BJ) added. From 8 choices of reacting atoms it relaxed 271 poses with the bonds half made, tried to climb from 33 of them to saddles, and drove the bonds from 20 other starts, and found 51 paths, repeats included. The choices were of these sorts: at an OH bonded to one Si, with that group's own hydrogen; at an OH bonded to one Si, with the proton of a neighbour, an OH bonded to one Si; at an OH bonded to one Si, with that group's own hydrogen, from a start that also touches an OH bonded to one Si. A second learned potential made 192 further searches for saddles and relaxed 200 poses of the adsorbed gas. 10 of the lowest paths were then tried in DFT. The record gives one that runs downhill from the gas if there is one, and otherwise the lowest, preferring those without side reactions. Each saddle has a negative curvature in DFT, and was followed down on both sides. A lower path, or another reaction altogether, may exist. Any barrier between the gas and the path's start wasn't searched for in DFT.", "zero_point_terms": "They are harmonic, from the vibrations of 8 atoms at and around the reacting bonds, with all the others held. Each is for r²SCAN+rVV10's own states, and needn't suit a method whose value is between others. None is given for a value whose free molecule isn't wholly among those atoms.", "warnings": "The optimiser's points go through the program's interface for dynamics, which can warn of a trajectory's energy whenever the search jumps to an unrelated structure. A real change of electronic state at a given structure shows against its single point, and is then listed as a doubt."}, "known_errors": ["This sort of step hasn't been checked against measurements. Where 17 of our saddles' energies from the gas were set against experiments, mostly for small molecules on silicon and metals, r²SCAN+rVV10 was off by 0.38 eV on average (70% of their mean size), and too low in 16. On the same structures the error was 0.30 eV (55%) in rev-vdW-DF2, 0.28 eV (51%) in RPBE.", "In 97 random steps of this kind, searched with one potential, a second search with twice the tries found a path more than 0.1 eV lower, or one with no barrier, in 16, where barriers averaged 0.9 eV. Three slower ones hadn't ended, and neither search can find a mechanism that wasn't among its routes.", "On our structures, mostly of non-metals, VASP's single points repeated 133 of r²SCAN+rVV10's barriers to 0.008 eV on average (1% of their mean size), and 159 reaction energies to 0.012 eV (1%). A finer k-mesh moved such values by under 0.01 eV on average (under 1%), and by 0.17 eV at most.", "Energies are electronic ones, extrapolated to no smearing, with no zero-point, thermal or entropy terms and no spin–orbit coupling. They hold for this slab and coverage, and the slab's size wasn't varied for this case."], "reacting_bonds": {"site_and_mechanism": "at an OH bonded to one Si, with that group's own hydrogen", "bonds_to_form": ["H109–O114", "V113–O105"], "bonds_to_break": ["O105–H109"]}, "outcome": "One saddle was found on the path.", "values": [{"quantity": "barrier", "definition": "The energy of the saddle less that of the adsorbed complex. The path itself starts 0.25 eV above the latter, and no barrier between those two was calculated.", "eV": {"r²SCAN+rVV10": 1.04, "HSE06-D3(BJ)": 1.27, "rev-vdW-DF2": 1.07, "RPBE": 1.21, "ωB97M-V": 1.3}, "agreement": "The slab's 4 methods with dispersion span 0.26 eV, or 25% of r²SCAN+rVV10's value.", "zero_point_term_to_add_eV": {"r²SCAN+rVV10": -0.1}}, {"quantity": "saddle's energy from the gas", "definition": "The energy of the saddle less that of the reactants apart. It's negative where the saddle lies below the gas's level.", "eV": {"r²SCAN+rVV10": -0.27, "HSE06-D3(BJ)": -0.13, "rev-vdW-DF2": -0.14, "RPBE": 1.32, "ωB97M-V": 0.04}, "agreement": "The slab's 4 methods with dispersion disagree on the sign, and span 0.31 eV, or 115% of r²SCAN+rVV10's value. RPBE, without dispersion, has the opposite sign to r²SCAN+rVV10."}, {"quantity": "reverse barrier", "definition": "The energy of the saddle less that of the path's end.", "eV": {"r²SCAN+rVV10": 0.44, "HSE06-D3(BJ)": 0.43, "rev-vdW-DF2": 0.39, "RPBE": 0.28, "ωB97M-V": 0.47}, "agreement": "The slab's 4 methods with dispersion span 0.08 eV, or 18% of r²SCAN+rVV10's value.", "zero_point_term_to_add_eV": {"r²SCAN+rVV10": -0.13}}, {"quantity": "largest rise", "definition": "Each method's own largest rise from one state to a later one, between the reactants and the products, among the states that it calculated. In r²SCAN+rVV10 it's from the adsorbed complex to the saddle.", "eV": {"r²SCAN+rVV10": 1.04, "HSE06-D3(BJ)": 1.27, "rev-vdW-DF2": 1.07, "RPBE": 1.32, "ωB97M-V": 1.3}, "agreement": "The slab's 4 methods with dispersion span 0.26 eV, or 25% of r²SCAN+rVV10's value.", "zero_point_term_to_add_eV": {"r²SCAN+rVV10": -0.1}}, {"quantity": "adsorption energy", "definition": "The energy of the adsorbed complex less that of the reactants apart. It's negative where the gas binds, before it reacts. Only places near the reacting sites were searched.", "eV": {"r²SCAN+rVV10": -1.32, "HSE06-D3(BJ)": -1.4, "rev-vdW-DF2": -1.21, "RPBE": 0.11, "ωB97M-V": -1.26}, "agreement": "The slab's 4 methods with dispersion agree on the sign, and span 0.19 eV, or 14% of r²SCAN+rVV10's value. RPBE, without dispersion, has the opposite sign to r²SCAN+rVV10."}, {"quantity": "reaction energy", "definition": "The energy of the path's end less that of the reactants apart. It's negative where the step releases energy. The product is the minimum in which this path ends, and may not be the lowest.", "eV": {"r²SCAN+rVV10": -0.71, "HSE06-D3(BJ)": -0.56, "rev-vdW-DF2": -0.54, "RPBE": 1.04, "ωB97M-V": -0.43}, "agreement": "The slab's 4 methods with dispersion agree on the sign, and span 0.28 eV, or 39% of r²SCAN+rVV10's value. RPBE, without dispersion, has the opposite sign to r²SCAN+rVV10."}, {"quantity": "reaction energy to the lowest product found", "definition": "The same equation's energy, to the lowest product of a separate search over sites and conformers, which a learned potential proposed and DFT relaxed. No path to that product was calculated. This case's series take this value. Its route or site, before it relaxed: at an OH bonded to one Si, with the proton of a neighbour, an OH bonded to one Si. In it O98 is bonded to Si74 and V113; H102 is bonded to O105; O105 is bonded to H102 and Si81; H109 is bonded to O114; V113 is bonded to O140, O118, O129, O98 and O114; O114 is bonded to H109 and V113.", "eV": {"r²SCAN+rVV10": -1.06, "HSE06-D3(BJ)": -0.92, "rev-vdW-DF2": -0.87, "RPBE": 0.74, "ωB97M-V": -0.7}, "agreement": "The slab's 4 methods with dispersion agree on the sign, and span 0.36 eV, or 34% of r²SCAN+rVV10's value. RPBE, without dispersion, has the opposite sign to r²SCAN+rVV10."}], "rate_constants": {"about": "log₁₀ of rates in s⁻¹ over one saddle at one site, by harmonic transition-state theory. Each takes its method's energies, and r²SCAN+rVV10's quantum vibrations of the atoms that the zero-point terms cover, with those under 50 cm⁻¹ raised to that. The spread is that of the methods with dispersion. It isn't the whole error, since tunnelling, other paths, anharmonic motion and the other atoms' entropy are left out. None is given where a barrier is too low for the theory, or from a molecule that the method binds by under 3kT. They haven't been checked against measurements, and aren't rates of growth or etching.", "tables": [{"of": "From the adsorbed complex over the saddle. The molecule can desorb instead, so this doesn't rank gases by how readily they react.", "rates": [{"celsius": 100, "log10_per_second": {"r²SCAN+rVV10": -0.3, "HSE06-D3(BJ)": -3.3, "rev-vdW-DF2": -0.7, "RPBE": null, "ωB97M-V": -3.8}, "spread_in_decades": 3.5}, {"celsius": 200, "log10_per_second": {"r²SCAN+rVV10": 2.4, "HSE06-D3(BJ)": 0.0, "rev-vdW-DF2": 2.1, "RPBE": null, "ωB97M-V": -0.4}, "spread_in_decades": 2.8}, {"celsius": 300, "log10_per_second": {"r²SCAN+rVV10": 4.1, "HSE06-D3(BJ)": 2.1, "rev-vdW-DF2": 3.9, "RPBE": null, "ωB97M-V": 1.8}, "spread_in_decades": 2.3}, {"celsius": 400, "log10_per_second": {"r²SCAN+rVV10": 5.3, "HSE06-D3(BJ)": 3.7, "rev-vdW-DF2": 5.1, "RPBE": null, "ωB97M-V": 3.4}, "spread_in_decades": 1.9}]}, {"of": "Backwards from the path's end over the saddle.", "rates": [{"celsius": 100, "log10_per_second": {"r²SCAN+rVV10": 8.6, "HSE06-D3(BJ)": 8.7, "rev-vdW-DF2": 9.2, "RPBE": 10.7, "ωB97M-V": 8.2}, "spread_in_decades": 1.0}, {"celsius": 200, "log10_per_second": {"r²SCAN+rVV10": 9.6, "HSE06-D3(BJ)": 9.6, "rev-vdW-DF2": 10.0, "RPBE": 11.2, "ωB97M-V": 9.2}, "spread_in_decades": 0.8}, {"celsius": 300, "log10_per_second": {"r²SCAN+rVV10": 10.2, "HSE06-D3(BJ)": 10.2, "rev-vdW-DF2": 10.6, "RPBE": 11.5, "ωB97M-V": 9.9}, "spread_in_decades": 0.7}, {"celsius": 400, "log10_per_second": {"r²SCAN+rVV10": 10.6, "HSE06-D3(BJ)": 10.7, "rev-vdW-DF2": 10.9, "RPBE": 11.8, "ωB97M-V": 10.4}, "spread_in_decades": 0.5}]}]}, "states": {"about": "All of these are r²SCAN+rVV10's, unless a key names another method. An atom's number is its place in the cell, and a bonded neighbour is any atom within about 1.3 times the sum of the covalent radii, which at a saddle can be a mere contact. Energies count from the surface before the step, with any arriving gas far away. An imaginary wavenumber is from DFT's curvature along a direction that the optimiser's model gave, so its size is a lower limit. Stiff vibrations are the harmonic ones above 1300 cm⁻¹, of the atoms around the reacting bonds alone. A slab's gap and edges are those of the whole thin slab at its k-points, surface states and underside included, so they aren't the material's own. Where a molecule has no bound empty level, its LUMO is a state of its box. The dipole is the whole cell's, and is positive where its positive end is on top.", "in_order": [{"state": "the surface before the step", "is": "a minimum", "lengths_Å": {"O105–H109": 0.96}, "stiff_vibrations_per_cm": [3799], "bonded_neighbours_Å": {"O105": "H109 0.96, Si81 1.63", "H109": "O105 0.96"}, "bader_charges_e": {"O105": -1.45, "H109": 0.62}, "gap_eV": {"r²SCAN+rVV10": 6.72, "HSE06-D3(BJ)": 7.77}, "band_edges_from_the_vacuum_eV": {"r²SCAN+rVV10": {"highest_filled": -8.31, "lowest_empty": -1.59}, "HSE06-D3(BJ)": {"highest_filled": -9.17, "lowest_empty": -1.4}}, "dipole_e_Å": -0.08}, {"state": "the arriving gas", "is": "a molecule of VC₉H₂₁O₄", "bonded_neighbours_Å": {"V113": "O114 1.59, O129 1.77, O118 1.77, O140 1.77", "O114": "V113 1.59"}, "bader_charges_e": {"V113": 2.24, "O114": -0.82}, "homo_lumo_gap_eV": {"r²SCAN+rVV10": 4.06, "HSE06-D3(BJ)": 5.27}}, {"state": "the adsorbed complex", "is": "a minimum off the path, the lowest that was found with the gas whole, which may lie at another site", "energy_eV": -1.32, "lengths_Å": {"O114–H104": 1.71, "O118–H102": 1.72}, "stiff_vibrations_per_cm": [3782], "bonded_neighbours_Å": {"H102": "O98 0.98", "H104": "O100 0.98", "O114": "V113 1.62", "O118": "C116 1.45, V113 1.77"}, "bader_charges_e": {"H102": 0.64, "H104": 0.65, "O114": -0.91, "O118": -1.11, "sum over the atoms from the gas": 0.07}, "gap_eV": {"r²SCAN+rVV10": 3.68, "HSE06-D3(BJ)": 4.86}, "dipole_e_Å": 0.56}, {"state": "the path's start", "is": "a minimum", "energy_eV": -1.07, "lengths_Å": {"H109–O114": 1.68, "V113–O105": 3.94, "O105–H109": 0.98}}, {"state": "the saddle", "is": "a saddle", "energy_eV": -0.27, "lengths_Å": {"H109–O114": 1.14, "V113–O105": 2.31, "O105–H109": 1.28}, "angles_deg": {"O105–H109–O114": 147, "H109–O105–V113": 60}, "imaginary_wavenumber_per_cm": 797, "stiff_vibrations_per_cm": [1744], "bonded_neighbours_Å": {"O105": "Si81 1.60, V113 2.31", "H109": "O114 1.14, V113 2.00", "V113": "O118 1.72, O129 1.73, O114 1.74, O140 1.74, O105 2.31, H109 2.00", "O114": "H109 1.14, V113 1.74"}, "bader_charges_e": {"O105": -1.52, "H109": 0.63, "V113": 2.29, "O114": -1.06, "sum over the atoms from the gas": 0.13}, "gap_eV": {"r²SCAN+rVV10": 3.16, "HSE06-D3(BJ)": 4.31}, "dipole_e_Å": 0.58}, {"state": "the path's end", "is": "a minimum", "energy_eV": -0.71, "lengths_Å": {"H109–O114": 0.97, "V113–O105": 1.93, "O105–H109": 2.14}, "stiff_vibrations_per_cm": [3737], "bonded_neighbours_Å": {"O105": "Si81 1.61, V113 1.93", "H109": "O114 0.97", "V113": "O118 1.73, O129 1.74, O140 1.76, O114 1.87, O105 1.93", "O114": "H109 0.97, V113 1.87"}, "bader_charges_e": {"O105": -1.47, "H109": 0.58, "V113": 2.33, "O114": -1.12, "sum over the atoms from the gas": 0.13}, "gap_eV": {"r²SCAN+rVV10": 2.96, "HSE06-D3(BJ)": 4.08}, "dipole_e_Å": 0.46}]}, "structures": {"about": "Positions in Å of the reacting groups and the atoms that hold them, with the vacuum along +z. The slab is periodic in its plane, so two bonded atoms may be printed a cell apart. The minima and saddles are r²SCAN+rVV10's.", "the path's start": "Si81 5.11 12.23 12.74; O105 5.01 11.33 14.09; H109 4.32 11.52 14.76; V113 2.69 12.91 16.86; O114 3.07 11.69 15.87; C115 5.74 11.52 18.10; C116 4.40 11.57 18.80; C117 4.51 11.72 20.30; O118 3.64 12.69 18.31; H119 5.62 11.40 17.03; H120 6.31 12.43 18.31; H121 6.32 10.66 18.47; H122 3.83 10.66 18.56; H123 3.52 11.78 20.76; H124 5.04 10.87 20.73; H125 5.06 12.63 20.55; C126 5.46 14.61 15.99; C127 4.14 15.17 15.49; C128 3.97 16.64 15.80; O129 3.02 14.48 16.10; H130 6.28 15.15 15.52; H131 5.54 14.74 17.08; H132 5.56 13.56 15.74; H133 4.05 15.00 14.42; H134 4.07 16.82 16.88; H135 3.00 17.01 15.47; H136 4.75 17.21 15.29; C137 -1.04 12.41 15.99; C138 -0.03 11.83 16.96; C139 -0.63 11.46 18.30; O140 0.99 12.82 17.19; H141 -1.82 11.68 15.78; H142 -0.54 12.65 15.05; H143 -1.50 13.30 16.41; H144 0.45 10.96 16.51; H145 -1.40 10.69 18.16; H146 0.13 11.07 18.98; H147 -1.09 12.33 18.76", "the saddle": "Si81 5.07 12.20 12.75; O105 4.96 11.33 14.10; H109 3.89 10.91 14.66; V113 4.38 12.11 16.20; O114 3.24 10.94 15.60; C115 8.21 11.73 15.56; C116 7.10 10.88 16.14; C117 7.53 10.07 17.35; O118 6.02 11.74 16.56; H119 7.87 12.24 14.67; H120 8.55 12.46 16.30; H121 9.05 11.08 15.30; H122 6.70 10.22 15.37; H123 6.69 9.50 17.75; H124 8.31 9.37 17.05; H125 7.92 10.72 18.13; C126 6.15 14.96 15.90; C127 4.74 14.97 15.36; C128 3.83 15.96 16.06; O129 4.14 13.66 15.47; H130 6.58 15.95 15.79; H131 6.15 14.69 16.96; H132 6.77 14.25 15.36; H133 4.75 15.18 14.28; H134 3.84 15.79 17.14; H135 2.81 15.89 15.69; H136 4.20 16.97 15.87; C137 1.47 13.17 17.52; C138 2.36 12.20 18.27; C139 2.39 12.46 19.77; O140 3.71 12.27 17.80; H141 0.45 13.13 17.92; H142 1.43 12.92 16.46; H143 1.84 14.19 17.63; H144 2.02 11.17 18.08; H145 1.39 12.35 20.19; H146 3.06 11.77 20.27; H147 2.73 13.48 19.96", "the path's end": "Si81 5.07 12.16 12.76; O105 4.95 11.25 14.09; H109 3.41 9.96 14.82; V113 4.40 11.85 15.84; O114 3.10 10.53 15.54; C115 8.21 11.74 15.56; C116 7.14 10.77 16.03; C117 7.58 9.91 17.19; O118 5.98 11.52 16.45; H119 7.87 12.30 14.69; H120 8.47 12.44 16.35; H121 9.10 11.18 15.27; H122 6.83 10.14 15.19; H123 6.77 9.26 17.51; H124 8.42 9.30 16.88; H125 7.88 10.54 18.04; C126 6.04 14.87 15.91; C127 4.62 14.82 15.40; C128 3.64 15.54 16.30; O129 4.18 13.46 15.23; H130 6.36 15.91 15.98; H131 6.11 14.41 16.90; H132 6.71 14.34 15.23; H133 4.57 15.24 14.39; H134 3.69 15.14 17.32; H135 2.62 15.44 15.93; H136 3.89 16.60 16.33; C137 1.25 12.63 17.51; C138 2.35 11.70 18.00; C139 2.55 11.77 19.51; O140 3.57 12.04 17.38; H141 0.30 12.37 17.99; H142 1.12 12.54 16.43; H143 1.49 13.67 17.75; H144 2.12 10.67 17.69; H145 1.64 11.45 20.02; H146 3.36 11.11 19.81; H147 2.78 12.79 19.81"}, "run_times": ["search for the step's paths with the learned potential PET-MAD and D3(BJ) (147 atoms): 5,269 s on 16 vCPUs (AMD EPYC).", "first guesses at the step's saddles with the learned potential PET-MAD and D3(BJ) (147 atoms): 629 s on 16 vCPUs (AMD EPYC).", "searches for saddles and their ends with a learned potential, and not DFT, 3 runs (147 atoms): 30 to 98 s each on one shared H100.", "turning groups about their bonds, with no energies: 3 s on 4 vCPUs (AMD EPYC).", "relaxations with a learned potential, and not DFT, 2 runs (147 atoms): 45 to 66 s each on one shared H100.", "checks of the proposed structures with the learned potential PET-MAD and D3(BJ), 2 runs (147 atoms): 24 to 249 s each on 8 vCPUs (Intel Xeon).", "r²SCAN+rVV10 relaxation in our DFT code, with the learned potential PET-MAD choosing the steps, 9 runs (112 to 147 atoms): 40 to 196 s each on 16 vCPUs (AMD EPYC, Intel Xeon).", "r²SCAN+rVV10 single point in our DFT code, with a search for lower electronic states, 12 runs (112 to 147 atoms): 43 to 276 s each on 16 vCPUs (AMD EPYC, AMD EPYC 9755, Intel Xeon, Intel Xeon 6975P-C).", "r²SCAN+rVV10 relaxation of a molecule in our DFT code, with the learned potential PET-MAD choosing the steps (35 atoms): 56 s on 16 vCPUs (Intel Xeon).", "r²SCAN+rVV10 single point of a molecule in our DFT code, with a search for lower electronic states (35 atoms): 51 s on 16 vCPUs (AMD EPYC).", "r²SCAN+rVV10 search for saddles and their ends in our DFT code, with the learned potential PET-MAD choosing the steps (147 atoms): 3,036 s on 16 vCPUs (Intel Xeon).", "search for the lowest product with the learned potential PET-MAD and D3(BJ) (147 atoms): 983 s on 16 vCPUs (AMD EPYC).", "rev-vdW-DF2 single point in our DFT code, with a search for lower electronic states, 2 runs (112 to 147 atoms): 34 to 73 s each on 16 vCPUs (AMD EPYC).", "RPBE single point in our DFT code, with a search for lower electronic states, 2 runs (112 to 147 atoms): 29 to 34 s each on 16 vCPUs (AMD EPYC).", "HSE06-D3(BJ) single point in our DFT code, with a search for lower electronic states (147 atoms): 15 s on one H100.", "ωB97M-V single point in our DFT code, with a search for lower electronic states (147 atoms): 30 s on one H100.", "rev-vdW-DF2 single point of a molecule in our DFT code, with a search for lower electronic states (35 atoms): 38 s on 16 vCPUs (AMD EPYC).", "RPBE single point of a molecule in our DFT code, with a search for lower electronic states (35 atoms): 22 s on 16 vCPUs (AMD EPYC).", "HSE06-D3(BJ) single point of a molecule in our DFT code, with a search for lower electronic states (35 atoms): 92 s on 16 vCPUs (AMD EPYC).", "ωB97M-V single point of a molecule in our DFT code, with a search for lower electronic states (35 atoms): 306 s on 16 vCPUs (AMD EPYC).", "HSE06-D3(BJ) single point in our DFT code, with a search for lower electronic states (112 atoms): 18 s on one H200.", "ωB97M-V single point in our DFT code, with a search for lower electronic states (112 atoms): 29 s on one H200.", "rev-vdW-DF2 single points on 3 structures in our DFT code, with a search for lower electronic states (147 atoms): 187 s on 16 vCPUs (AMD EPYC).", "RPBE single points on 3 structures in our DFT code, with a search for lower electronic states (147 atoms): 158 s on 16 vCPUs (AMD EPYC 9755).", "HSE06-D3(BJ) single points on 3 structures in our DFT code, with a search for lower electronic states (147 atoms): 42 s on one H100.", "ωB97M-V single points on 3 structures in our DFT code, with a search for lower electronic states (147 atoms): 102 s on one H100.", "r²SCAN+rVV10 force constants by finite differences in our DFT code, 5 runs (35 to 147 atoms): 117 to 1,485 s each on 16 vCPUs (AMD EPYC, Intel Xeon)."]}